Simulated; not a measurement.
{"material": "amorphous Nb₃₇Al₃₅La₂₈ oxide", "nominal_atomic_percent": {"Al": 12.2, "La": 9.76, "Nb": 12.89, "O": 65.16}, "how_its_cells_were_made": "The learned potential PET-MAD-S 1.6 cooled 6 melts of about 100 atoms (starting temperature 3600 to 4300 K) at 79 to 94 K/ps, with its pressure corrected to DFT's, to 45% of their starting temperature, and then to 300 K in a few ps. VASP, in r²SCAN+rVV10 without spin, then relaxed each glass's atoms and volume at 0 K. Springs kept the hot anions from pairing. So fast a quench leaves more disorder than a real glass has, and the composition may really crystallise or unmix.", "cell": "Number 6 of 6. One cell's values scatter about the glass's.", "atoms_in_the_cell": {"Al": 11, "La": 10, "Nb": 13, "O": 64}, "structure": {"method": "A learned potential's quench, last relaxed in r²SCAN+rVV10 by our DFT code.", "cubic_cell_side_angstrom": 10.929, "positions_angstrom": {"Al": [[8.5, 8.09, 10.72], [9.34, 0.45, 8.8], [2.83, 2.42, 1.6], [10.81, 8.67, 9.11], [4.42, 7.09, 5.15], [3.22, 5.46, 1.18], [6.4, 10.18, 0.62], [2.25, 10.88, 2.3], [0.16, 1.39, 4.54], [1.57, 8.19, 6.36], [0.01, 9.47, 4.12]], "La": [[5.72, 0.67, 3.43], [9.61, 0.09, 1.53], [2.42, 5.72, 8.23], [9.66, 6.7, 6.42], [2.04, 4.97, 4.43], [6.96, 8.68, 8.23], [0.94, 1.69, 9.88], [6.39, 1.7, 7.21], [6.67, 5.18, 2.95], [8.19, 3.39, 10.08]], "Nb": [[7.53, 8.42, 3.28], [5.38, 5.97, 10.3], [4.24, 8.0, 2.33], [0.76, 7.95, 0.98], [4.05, 9.87, 6.93], [4.52, 1.35, 9.78], [8.49, 2.91, 4.36], [3.14, 9.33, 10.21], [10.06, 4.83, 1.6], [10.64, 3.6, 7.39], [2.8, 2.1, 6.35], [8.53, 10.43, 5.59], [6.34, 5.15, 6.92]], "O": [[8.21, 8.0, 1.59], [3.7, 8.66, 8.49], [9.71, 1.71, 3.36], [3.16, 3.89, 6.41], [3.37, 5.48, 10.36], [4.79, 10.63, 10.9], [10.2, 8.93, 0.06], [3.61, 1.16, 2.54], [5.18, 5.51, 5.45], [6.79, 2.84, 3.36], [6.03, 4.37, 10.63], [9.17, 7.89, 9.01], [7.61, 1.23, 5.25], [2.94, 4.06, 2.16], [6.89, 9.85, 4.57], [9.15, 9.62, 3.73], [2.85, 6.97, 6.16], [5.68, 7.5, 3.7], [10.78, 10.41, 8.79], [2.84, 0.14, 9.42], [0.91, 10.91, 3.5], [9.31, 1.07, 10.47], [6.94, 7.05, 10.23], [1.76, 2.25, 4.73], [10.14, 2.69, 5.61], [1.35, 1.78, 7.37], [0.41, 5.05, 2.95], [2.37, 6.99, 1.51], [8.11, 6.92, 4.13], [0.53, 5.04, 6.32], [0.35, 8.11, 5.13], [3.51, 2.46, 10.88], [5.02, 8.56, 6.08], [1.52, 8.18, 9.98], [8.98, 4.41, 3.4], [3.44, 6.8, 3.69], [5.35, 10.65, 8.1], [0.24, 8.59, 2.57], [8.55, 8.79, 6.39], [9.69, 2.13, 8.3], [6.35, 1.67, 9.74], [8.21, 4.94, 1.08], [2.26, 9.81, 6.43], [3.37, 9.49, 2.97], [1.97, 9.77, 0.87], [10.39, 10.86, 5.48], [0.61, 7.65, 7.73], [7.27, 0.37, 1.69], [1.4, 1.39, 1.3], [7.52, 9.59, 10.37], [7.51, 4.07, 5.68], [1.01, 3.88, 8.79], [4.27, 0.73, 5.85], [10.67, 6.36, 0.59], [7.38, 6.6, 7.12], [9.36, 4.74, 7.99], [5.9, 9.18, 2.04], [8.1, 0.02, 7.59], [6.69, 3.77, 8.13], [4.3, 8.14, 0.23], [10.43, 3.46, 0.47], [4.91, 6.04, 1.47], [4.1, 2.1, 8.1], [5.04, 5.93, 8.34]]}}, "density": {"method": "The volume that VASP's r²SCAN+rVV10 gave after the learned potential's quench.", "known_error": "It was 4% from the measured density (root mean square) in 45 oxide glasses and dense films.", "g_per_cm3": 4.98}, "thermal_conductivity": {"method": "Calculated by the harmonic theory of Allen and Feldman, in r²SCAN+rVV10 without spin, by our plane-wave PAW DFT code. That relaxed the cell's atoms again at its volume, to 0.003 eV/Å, and found its force constants by perturbation theory, at 500 eV and Γ. They were interpolated to 4×4×4 wavevectors, with the long-ranged forces of the Born charges. A mode's diffusivity sums its couplings to the others by the heat flux, and we gave that sum's delta function a Gaussian's standard deviation of 1.2 meV, which is four spacings of the lower half of the modes. The modes have Bose–Einstein statistics, and the structure is frozen at every temperature. Anharmonicity, the long free paths of sound waves, any electrons' heat and a film's interfaces are left out.", "known_error": "It usually reads low, and it failed its check on films. For about 55 bulk oxide glasses at room temperature, it gave a median 0.8 of the measured value, and 0.65 to 1.1 for eight in ten. About a quarter of those were measured as diffusivities, which we multiplied by our own heat capacities. For 19 oxide and nitride films the median was 0.8 too, but that range was 0.5 to 1.6, and it predicted the changes between one laboratory's films no better than assuming none. In–Zn and In–Ga–Zn oxides read 0.45 to 0.75, and no oxide of Hf or Zr could be checked. Other temperatures are nearly unchecked, and the cold values can be much lower still, as Si₃N₄'s was at 100 K.", "at_300_k_w_per_m_k": 0.835, "along_x_y_and_z_at_300_k_w_per_m_k": [0.789, 0.846, 0.87], "by_temperature_w_per_m_k": {"100 K": 0.409, "150 K": 0.571, "200 K": 0.689, "250 K": 0.774, "300 K": 0.835, "400 K": 0.913, "500 K": 0.958, "600 K": 0.985}}, "dielectric_response": {"method": "Perturbation theory in r²SCAN+rVV10 by our DFT code, on a shifted 2×2×2 mesh, with the ions' part from the harmonic modes at Γ. One soft mode can dominate that part in a cell.", "known_error": "These weren't themselves checked against measurements. In 356 oxide cells both constants were a median 2% above those of a method in VASP, whose static constant erred by about 25% against measured oxides. That one was 1.6 to 1.8 times too high for five of nine films with much La or Zr, and only 0.4 to 0.6 of the four highest measured constants, those of Nb₂O₅, SrTa₂O₆, LaLuO₃ and a bismuth borate.", "electronic_dielectric_constant": 4.07, "static_dielectric_constant": 22.5, "mean_born_charges_e": {"Al": 3.06, "La": 4.3, "Nb": 5.41, "O": -2.3}}, "run_times": ["r²SCAN+rVV10 relaxation, perturbation theory with a field and Allen–Feldman sums in our DFT code (98 atoms): 479 s on 16 vCPUs (AMD EPYC)."]}